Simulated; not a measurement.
{"formula": "NaBiO3", "space_group": "R-3", "property": "relaxed structure and ground state", "method": {"name": "RPBE", "program": "dft", "in_general": "The crystal is relaxed with density functional theory in a plane-wave PAW code, using RPBE, a GGA functional, with spin. DFT starts from a learned potential's guess (PET-MAD or PET-OMat) where that lies near the starting structure, and from the starting structure too where the guess goes far. A few collinear magnetic orders are tried wherever a moment survives, and the relaxation keeps the starting symmetry unless such an order lowers it. All this is at 0 K, for perfectly ordered crystals, without zero-point energy, spin–orbit coupling, a Hubbard U or long-range dispersion forces."}, "values": {"volume_Å3_per_atom": 15.85, "density_g_per_cm3": 5.87, "formation_energy_eV_per_atom": -1.034, "band_gap_eV": 1.12, "least_direct_gap_eV": 1.22, "magnetic_order": "none"}, "structure": {"cell": {"a": 5.725, "c": 16.755}, "sites": [["Na", "6c", 0, 0, 0.1361], ["Bi", "6c", 0, 0, 0.3414], ["O", "18f", 0.0144, 0.3888, 0.9273]], "relaxed_in": "RPBE", "starting_structure": "a measured one from the Crystallography Open Database", "before_relaxation": {"space_group": "R-3", "cell": {"a": 5.567, "c": 15.989}, "sites": [["Na", "6c", 0, 0, 0.1446], ["Bi", "6c", 0, 0, 0.3428], ["O", "18f", 0.0174, 0.3888, 0.9256]]}}, "measured": ["Measured at an unlisted temperature: a = 5.567 Å and c = 15.989 Å (Kumada et al., Materials Research Bulletin 35, 2397, 2000; COD 1526788). The relaxed volume is 10.8% larger. In the measured cell, the relaxed fractional coordinates put every atom within 0.14 Å of its measured place."], "notes_on_the_results": {"notes": ["Relaxed NaBiO₃: space group R-3, 10 atoms in the primitive cell, 15.85 Å³ per atom, 5.87 g/cm³", "Neighbours: Na has 6 O (3 at 2.43 and 3 at 2.70 Å) [NaO₆ octahedron, uneven bonds, angles 67 to 102°]. Bi has 6 O (3 at 2.15 and 3 at 2.19 Å) [BiO₆ octahedron, angles 80 to 98°]. O has 2 Bi at 2.15 and 2.19 Å (100° apart) and 2 Na at 2.43 and 2.70 Å. The shortest Bi–Bi distance is 3.32 Å, Na–Bi 3.44 Å and Na–Na 3.46 Å.", "Formation energy: −1.034 eV per atom, from bcc Na (space group Im-3m), rhombohedral Bi (space group R-3m) and O₂ molecules.", "Magnetism: no moments survive from a start with parallel spins.", "Band gap (RPBE): 1.12 eV, indirect, from a point near k = (0.55, −0.36, 0.42) to Γ. The least direct gap is 1.22 eV, at Γ. Here k is in the reciprocal axes of the conventional cell."]}, "run_times": {"this_calculation": ["RPBE single point, 2 runs (10 atoms): 6 s (4×4×4 k-mesh, spin-polarised) and 8 s (245 k-points) on 4 vCPUs (Intel Xeon).", "RPBE relaxation (10 atoms, 4×4×4 k-mesh, 7 steps): 7 s on 4 vCPUs (Intel Xeon).", "RPBE single point with band energies, 3 runs (10 atoms, 4×4×4 k-mesh): from 4 s (bands at 15 k-points) to 7 s (bands at 81 k-points) on 4 vCPUs (Intel Xeon), summing to 17 s.", "Together these used 2.5 vCPU-minutes."]}}